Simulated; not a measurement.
{"formula": "Mn2NiGa", "space_group": "F-43m", "property": "Bader charges", "method": {"name": "r²SCAN, with Bader's analysis of the density", "program": "our DFT code", "known_error": "In our tests on over 100 crystals, our DFT code's and VASP's mean charges of an element differed by 0.01 e in the median, and by about 0.3 e at most, in perchlorates, where our DFT code's match a calculation with all the electrons."}, "notes": ["Sites are numbered by element in the order of the structure's list, and are given only where an element's atoms differ by 0.05 e or more.", "A Bader charge is not an oxidation state: in a salt it's usually smaller, and in an alloy it also counts how the atoms share the space.", "Our own script averages the atoms' charges, and gives any maximum of the density on a bond between two like atoms of a non-metal or metalloid to those atoms.", "Electrons between the atoms, as in an electride, count as an atom's unless the density has a maximum there.", "The remaining notes are on the crystal's structure and ground state.", "r²SCAN can give a metal moments that are too large, or that the real one lacks, and can choose the wrong order.", "r²SCAN's large moments on Mn made several metals' volumes over 5% too large in our tests."], "caution": "The crystal's structure or ground state is in some doubt; see the notes after the results.", "values": {"mean_charges_e": {"Mn": 0.37, "Ni": -0.56, "Ga": -0.18}, "charges_of_unlike_sites_e": {"Mn1": 0.3, "Mn2": 0.44}, "mean_basin_volumes_Å3": {"Mn": 12.0, "Ni": 13.6, "Ga": 14.2}}, "structure": {"cell": {"a": 5.916}, "sites": [["Mn", "4a", 0, 0, 0], ["Mn", "4c", 0.25, 0.25, 0.25], ["Ni", "4b", 0.5, 0.5, 0.5], ["Ga", "4d", 0.75, 0.75, 0.75]], "relaxed_in": "r²SCAN", "starting_structure": "a calculated one from the Alexandria database"}, "ground_state": {"method": "r²SCAN", "program": "our DFT code", "energy_above_hull_meV_per_atom": 33, "magnetic_order": "ferrimagnetic"}, "notes_on_the_results": {"notes": ["The remaining notes are on the crystal's structure and ground state.", "Another structure of this formula, one from the Materials Project in space group I-4m2, lies 7 meV per atom below the crystal."]}, "run_times": {"this_property": ["Our DFT code, r²SCAN single point with Bader charges (4 atoms, 16×16×16 k-mesh, spin-polarised): 61 s on 4 vCPUs (Intel Xeon)."]}}